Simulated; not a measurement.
{"material": "monolayer MoS₂ on Zn(0001)", "family": "contacts to monolayer semiconductors", "design": {"channel": "MoS2", "contact": "Zn", "face": null}, "system": "monolayer MoS₂ on Zn(0001)", "channel": "MoS₂", "contact": "Zn", "contact_structure": "hcp", "contact_face": "(0001)", "method": "One unstrained sheet on a slab of the contact, relaxed in r²SCAN+rVV10 by our DFT code, with 0.1 eV of Gaussian smearing, from a structure that the learned potential PET-MAD had chosen and relaxed. The free sheet's HSE06 band edges, with spin–orbit shifts from r²SCAN in VASP, are placed by the electrostatic potential at the sheet's innermost atoms. The values are the cells' weighted mean.", "check_against_measurements": {"summary": "Against published spectra of 18 monolayers on clean conductors (such as those of Bruix et al.), hole barriers were 0.20 eV off (root mean square, and 0.64 at worst), and the change from one channel to another 0.13 eV off, while three monolayer transistors' electron barriers (Xing et al. and Liu et al.) were 0.16 to 0.63 eV under the calculated ones. The change from one contact to another is much less sure: in those spectra it was 0.23 eV off, no better than predicting no change (0.20), and in devices, mostly of thicker flakes that were calculated as one sheet, it was 0.34 eV off against 0.42, a gain that rests on one laboratory's series, with only 5 of 14 large calculated changes measured at half their size or more. One more measured contact gave no result, as its relaxation didn't settle. A later comparison, with one spectrum each of MoSSe, WSSe, PtTe₂, phosphorene, arsenene and PbI₂ (such as that of Sakano et al.), was worse: their hole barriers were 0.38 eV off (0.73 for phosphorene), and a change of channel 0.41 eV, against 0.73 for predicting none. Beyond those, only the dichalcogenides of Mo and W, PtSe₂, InSe and GaSe were compared. The other properties, the metallic compounds and most of the other contacts weren't.", "properties": {"electron barrier": {"bar": "missed, with an error of 0.23 eV in a change of contact in spectra, against 0.20 for predicting no change, though it met the bar in devices and, over all the spectra, for a change of channel", "least_change_taken_as_resolved": "0.45 eV"}, "hole barrier": {"bar": "missed, with an error of 0.23 eV in a change of contact in spectra, against 0.20 for predicting no change, though it met the bar in devices and, over all the spectra, for a change of channel", "least_change_taken_as_resolved": "0.45 eV"}}, "failed": {"a barrier's change between two contacts, against spectra": "an error in a change of 0.23 eV, against a bar of 0.40 and 0.20 for predicting no change, though it beat that against devices"}}, "limits": "This is an ideal, clean and static contact to an undoped sheet, unlike a metal that is evaporated straight onto one. The free sheet's edges are moved rigidly, which leaves out the contact's screening of the gap and the mixing of their states. Barriers read from transistors can be far lower. Only pure Fe, Co and Ni have spin, and no charge density wave is looked for, though a contact's free top layer can relax into one. The sheet can shift one thin slab's work function by up to about 0.3 eV.", "definitions": "The electron barrier is the sheet's conduction edge less the Fermi level, and the hole barrier the Fermi level less its valence edge. The spacing is between the two facing planes of atoms. The work of separation parts the two without letting either relax.", "free_sheet": {"structure": "2H", "lattice_A": [3.172, 3.172], "ionisation_energy_eV": 6.305, "electron_affinity_eV": 4.228}, "values": {"electron_barrier_eV": 0.423, "hole_barrier_eV": 1.655, "work_function_of_slab_underside_eV": 4.365, "vacuum_level_change_on_adding_sheet_eV": 0.299, "rigid_work_of_separation_J_per_m2": 0.449, "spacing_between_outer_planes_A": 3.122}, "cells": [{"contact_thickness": "4 planes", "contact_strains": [0.0107, 0.0107], "area_A2": 78.44, "weight": 0.5, "values": {"electron_barrier_eV": 0.428, "hole_barrier_eV": 1.65, "work_function_of_slab_underside_eV": 4.376, "vacuum_level_change_on_adding_sheet_eV": 0.294, "rigid_work_of_separation_J_per_m2": 0.453, "spacing_between_outer_planes_A": 3.104}, "largest_force_eV_per_A": 0.006, "structure_from_learned_potential": {"cell_A": [[9.517, 0.0, 0.0], [-4.758, 8.242, 0.0], [0.0, 0.0, 27.543]], "symbols": ["Mo", "S", "S", "Mo", "S", "S", "Mo", "S", "S", "Mo", "S", "S", "Mo", "S", "S", "Mo", "S", "S", "Mo", "S", "S", "Mo", "S", "S", "Mo", "S", "S", "Zn", "Zn", "Zn", "Zn", "Zn", "Zn", "Zn", "Zn", "Zn", "Zn", "Zn", "Zn", "Zn", "Zn", "Zn", "Zn", "Zn", "Zn", "Zn", "Zn", "Zn", "Zn", "Zn", "Zn", "Zn", "Zn", "Zn", "Zn", "Zn", "Zn", "Zn", "Zn", "Zn", "Zn", "Zn", "Zn", "Zn", "Zn", "Zn", "Zn", "Zn", "Zn", "Zn", "Zn", "Zn", "Zn", "Zn", "Zn", "Zn", "Zn", "Zn", "Zn"], "positions_A": [[4.698, 3.205, 18.98], [4.696, 5.037, 20.542], [4.699, 5.038, 17.428], [3.112, 5.954, 18.979], [3.11, 7.783, 20.542], [3.109, 7.785, 17.427], [1.524, 8.698, 18.98], [1.525, 10.53, 20.542], [1.527, 10.53, 17.427], [7.871, 3.202, 18.98], [7.869, 5.035, 20.542], [7.872, 5.031, 17.426], [6.284, 5.95, 18.98], [6.283, 7.783, 20.543], [6.286, 7.783, 17.429], [4.698, 8.698, 18.98], [4.698, 10.53, 20.542], [4.702, 10.53, 17.427], [11.044, 3.203, 18.979], [11.042, 5.036, 20.54], [11.043, 5.037, 17.424], [9.454, 5.951, 18.979], [9.455, 7.782, 20.542], [9.454, 7.782, 17.427], [7.87, 8.698, 18.981], [7.87, 10.531, 20.542], [7.874, 10.534, 17.427], [-0.002, -0.001, 14.156], [2.555, 0.635, 14.158], [0.726, 2.54, 14.221], [-1.098, 4.445, 14.236], [-2.93, 6.344, 14.161], [5.118, 1.27, 14.16], [3.284, 3.172, 14.217], [1.462, 5.073, 14.424], [-0.367, 6.974, 14.207], [7.683, 1.9, 14.166], [5.856, 3.807, 14.163], [4.021, 5.704, 14.196], [2.194, 7.602, 14.207], [-0.366, 1.479, 11.757], [2.196, 2.113, 11.757], [0.366, 4.015, 11.757], [-1.464, 5.917, 11.757], [-3.294, 7.819, 11.757], [4.758, 2.747, 11.757], [2.928, 4.649, 11.757], [1.098, 6.551, 11.757], [4.026, 0.211, 11.757], [7.321, 3.381, 11.757], [5.49, 5.283, 11.757], [3.66, 7.185, 11.757], [6.589, 0.845, 11.757], [0.0, 0.0, 9.398], [2.562, 0.634, 9.398], [0.732, 2.536, 9.398], [-1.098, 4.438, 9.398], [-2.928, 6.34, 9.398], [5.124, 1.268, 9.398], [3.294, 3.17, 9.398], [1.464, 5.072, 9.398], [-0.366, 6.974, 9.398], [7.687, 1.902, 9.398], [5.856, 3.804, 9.398], [4.026, 5.706, 9.398], [2.196, 7.608, 9.398], [-0.366, 1.479, 7.0], [2.196, 2.113, 7.0], [0.366, 4.015, 7.0], [-1.464, 5.917, 7.0], [-3.294, 7.819, 7.0], [4.758, 2.747, 7.0], [2.928, 4.649, 7.0], [1.098, 6.551, 7.0], [4.026, 0.211, 7.0], [7.321, 3.381, 7.0], [5.49, 5.283, 7.0], [3.66, 7.185, 7.0], [6.589, 0.845, 7.0]]}, "structure_after_dft": {"cell_A": [[9.517, 0.0, 0.0], [-4.758, 8.242, 0.0], [0.0, 0.0, 27.543]], "symbols": ["Mo", "S", "S", "Mo", "S", "S", "Mo", "S", "S", "Mo", "S", "S", "Mo", "S", "S", "Mo", "S", "S", "Mo", "S", "S", "Mo", "S", "S", "Mo", "S", "S", "Zn", "Zn", "Zn", "Zn", "Zn", "Zn", "Zn", "Zn", "Zn", "Zn", "Zn", "Zn", "Zn", "Zn", "Zn", "Zn", "Zn", "Zn", "Zn", "Zn", "Zn", "Zn", "Zn", "Zn", "Zn", "Zn", "Zn", "Zn", "Zn", "Zn", "Zn", "Zn", "Zn", "Zn", "Zn", "Zn", "Zn", "Zn", "Zn", "Zn", "Zn", "Zn", "Zn", "Zn", "Zn", "Zn", "Zn", "Zn", "Zn", "Zn", "Zn", "Zn"], "positions_A": [[4.7, 3.209, 18.888], [4.699, 5.042, 20.442], [4.698, 5.041, 17.324], [3.112, 5.956, 18.884], [3.112, 7.786, 20.442], [3.106, 7.787, 17.324], [1.524, 8.701, 18.888], [1.527, 10.532, 20.444], [1.527, 10.532, 17.326], [7.874, 3.204, 18.887], [7.871, 5.036, 20.442], [7.874, 5.03, 17.324], [6.286, 5.953, 18.884], [6.285, 7.785, 20.44], [6.286, 7.785, 17.322], [4.699, 8.701, 18.884], [4.703, 10.53, 20.442], [4.704, 10.532, 17.324], [11.046, 3.207, 18.885], [11.044, 5.039, 20.44], [11.042, 5.04, 17.321], [9.456, 5.952, 18.885], [9.454, 7.784, 20.442], [9.454, 7.783, 17.324], [7.871, 8.702, 18.884], [7.873, 10.534, 20.442], [7.876, 10.539, 17.324], [0.002, -0.001, 14.143], [2.561, 0.632, 14.15], [0.728, 2.541, 14.237], [-1.094, 4.448, 14.258], [-2.927, 6.342, 14.146], [5.124, 1.267, 14.167], [3.285, 3.168, 14.239], [1.468, 5.07, 14.503], [-0.358, 6.973, 14.233], [7.688, 1.902, 14.17], [5.858, 3.805, 14.167], [4.024, 5.699, 14.211], [2.203, 7.599, 14.23], [-0.366, 1.479, 11.797], [2.196, 2.113, 11.797], [0.366, 4.015, 11.797], [-1.464, 5.917, 11.797], [-3.294, 7.819, 11.797], [4.758, 2.747, 11.797], [2.928, 4.649, 11.797], [1.098, 6.551, 11.797], [4.026, 0.211, 11.797], [7.321, 3.381, 11.797], [5.49, 5.283, 11.797], [3.66, 7.185, 11.797], [6.589, 0.845, 11.797], [0.0, 0.0, 9.471], [2.562, 0.634, 9.471], [0.732, 2.536, 9.471], [-1.098, 4.438, 9.471], [-2.928, 6.34, 9.471], [5.124, 1.268, 9.471], [3.294, 3.17, 9.471], [1.464, 5.072, 9.471], [-0.366, 6.974, 9.471], [7.687, 1.902, 9.471], [5.856, 3.804, 9.471], [4.026, 5.706, 9.471], [2.196, 7.608, 9.471], [-0.366, 1.479, 7.088], [2.196, 2.113, 7.088], [0.366, 4.015, 7.088], [-1.464, 5.917, 7.088], [-3.294, 7.819, 7.088], [4.758, 2.747, 7.088], [2.928, 4.649, 7.088], [1.098, 6.551, 7.088], [4.026, 0.211, 7.088], [7.321, 3.381, 7.088], [5.49, 5.283, 7.088], [3.66, 7.185, 7.088], [6.589, 0.845, 7.088]]}}, {"contact_thickness": "5 planes", "contact_strains": [0.0107, 0.0107], "area_A2": 78.44, "weight": 0.5, "values": {"electron_barrier_eV": 0.418, "hole_barrier_eV": 1.66, "work_function_of_slab_underside_eV": 4.354, "vacuum_level_change_on_adding_sheet_eV": 0.303, "rigid_work_of_separation_J_per_m2": 0.444, "spacing_between_outer_planes_A": 3.14}, "largest_force_eV_per_A": 0.014, "structure_from_learned_potential": {"cell_A": [[9.517, 0.0, 0.0], [-4.758, 8.242, 0.0], [0.0, 0.0, 29.843]], "symbols": ["Mo", "S", "S", "Mo", "S", "S", "Mo", "S", "S", "Mo", "S", "S", "Mo", "S", "S", "Mo", "S", "S", "Mo", "S", "S", "Mo", "S", "S", "Mo", "S", "S", "Zn", "Zn", "Zn", "Zn", "Zn", "Zn", "Zn", "Zn", "Zn", "Zn", "Zn", "Zn", "Zn", "Zn", "Zn", "Zn", "Zn", "Zn", "Zn", "Zn", "Zn", "Zn", "Zn", "Zn", "Zn", "Zn", "Zn", "Zn", "Zn", "Zn", "Zn", "Zn", "Zn", "Zn", "Zn", "Zn", "Zn", "Zn", "Zn", "Zn", "Zn", "Zn", "Zn", "Zn", "Zn", "Zn", "Zn", "Zn", "Zn", "Zn", "Zn", "Zn", "Zn", "Zn", "Zn", "Zn", "Zn", "Zn", "Zn", "Zn", "Zn", "Zn", "Zn", "Zn", "Zn"], "positions_A": [[7.752, 0.018, 21.279], [7.75, 1.852, 22.84], [7.751, 1.853, 19.724], [6.161, 2.767, 21.279], [6.162, 4.598, 22.842], [6.162, 4.597, 19.726], [4.578, 5.515, 21.28], [4.578, 7.347, 22.842], [4.582, 7.35, 19.727], [10.923, 0.021, 21.281], [10.921, 1.854, 22.842], [10.923, 1.855, 19.727], [9.337, 2.77, 21.279], [9.335, 4.6, 22.842], [9.333, 4.601, 19.726], [7.748, 5.514, 21.281], [7.75, 7.346, 22.843], [7.752, 7.346, 19.727], [14.096, 0.018, 21.28], [14.094, 1.85, 22.842], [14.098, 1.846, 19.726], [12.509, 2.766, 21.28], [12.508, 4.599, 22.842], [12.51, 4.599, 19.727], [10.923, 5.514, 21.279], [10.924, 7.346, 22.842], [10.928, 7.346, 19.727], [-0.012, 0.002, 16.534], [2.561, 0.637, 16.469], [0.726, 2.534, 16.511], [-1.1, 4.432, 16.523], [-2.934, 6.342, 16.464], [5.124, 1.276, 16.56], [3.292, 3.174, 16.468], [1.462, 5.071, 16.46], [-0.369, 6.973, 16.473], [7.684, 1.902, 16.748], [5.857, 3.804, 16.527], [4.02, 5.707, 16.464], [2.189, 7.613, 16.542], [-0.366, 1.479, 14.067], [2.196, 2.113, 14.067], [0.366, 4.015, 14.067], [-1.464, 5.917, 14.067], [-3.294, 7.819, 14.067], [4.758, 2.747, 14.067], [2.928, 4.649, 14.067], [1.098, 6.551, 14.067], [4.026, 0.211, 14.067], [7.321, 3.381, 14.067], [5.49, 5.283, 14.067], [3.66, 7.185, 14.067], [6.589, 0.845, 14.067], [0.0, 0.0, 11.722], [2.562, 0.634, 11.722], [0.732, 2.536, 11.722], [-1.098, 4.438, 11.722], [-2.928, 6.34, 11.722], [5.124, 1.268, 11.722], [3.294, 3.17, 11.722], [1.464, 5.072, 11.722], [-0.366, 6.974, 11.722], [7.687, 1.902, 11.722], [5.856, 3.804, 11.722], [4.026, 5.706, 11.722], [2.196, 7.608, 11.722], [-0.366, 1.479, 9.394], [2.196, 2.113, 9.394], [0.366, 4.015, 9.394], [-1.464, 5.917, 9.394], [-3.294, 7.819, 9.394], [4.758, 2.747, 9.394], [2.928, 4.649, 9.394], [1.098, 6.551, 9.394], [4.026, 0.211, 9.394], [7.321, 3.381, 9.394], [5.49, 5.283, 9.394], [3.66, 7.185, 9.394], [6.589, 0.845, 9.394], [0.0, 0.0, 7.0], [2.562, 0.634, 7.0], [0.732, 2.536, 7.0], [-1.098, 4.438, 7.0], [-2.928, 6.34, 7.0], [5.124, 1.268, 7.0], [3.294, 3.17, 7.0], [1.464, 5.072, 7.0], [-0.366, 6.974, 7.0], [7.687, 1.902, 7.0], [5.856, 3.804, 7.0], [4.026, 5.706, 7.0], [2.196, 7.608, 7.0]]}, "structure_after_dft": {"cell_A": [[9.517, 0.0, 0.0], [-4.758, 8.242, 0.0], [0.0, 0.0, 29.843]], "symbols": ["Mo", "S", "S", "Mo", "S", "S", "Mo", "S", "S", "Mo", "S", "S", "Mo", "S", "S", "Mo", "S", "S", "Mo", "S", "S", "Mo", "S", "S", "Mo", "S", "S", "Zn", "Zn", "Zn", "Zn", "Zn", "Zn", "Zn", "Zn", "Zn", "Zn", "Zn", "Zn", "Zn", "Zn", "Zn", "Zn", "Zn", "Zn", "Zn", "Zn", "Zn", "Zn", "Zn", "Zn", "Zn", "Zn", "Zn", "Zn", "Zn", "Zn", "Zn", "Zn", "Zn", "Zn", "Zn", "Zn", "Zn", "Zn", "Zn", "Zn", "Zn", "Zn", "Zn", "Zn", "Zn", "Zn", "Zn", "Zn", "Zn", "Zn", "Zn", "Zn", "Zn", "Zn", "Zn", "Zn", "Zn", "Zn", "Zn", "Zn", "Zn", "Zn", "Zn", "Zn", "Zn"], "positions_A": [[7.755, 0.023, 21.137], [7.753, 1.855, 22.693], [7.752, 1.855, 19.576], [6.165, 2.768, 21.138], [6.163, 4.601, 22.694], [6.164, 4.598, 19.577], [4.58, 5.518, 21.135], [4.581, 7.349, 22.694], [4.584, 7.354, 19.577], [10.926, 0.025, 21.139], [10.925, 1.857, 22.693], [10.923, 1.856, 19.576], [9.338, 2.772, 21.137], [9.339, 4.602, 22.693], [9.332, 4.602, 19.576], [7.75, 5.517, 21.139], [7.753, 7.348, 22.696], [7.753, 7.348, 19.579], [14.099, 0.02, 21.139], [14.096, 1.853, 22.694], [14.1, 1.847, 19.577], [12.512, 2.769, 21.135], [12.511, 4.601, 22.691], [12.512, 4.601, 19.575], [10.925, 5.517, 21.135], [10.928, 7.346, 22.693], [10.929, 7.35, 19.576], [-0.004, -0.003, 16.452], [2.563, 0.635, 16.403], [0.735, 2.532, 16.441], [-1.093, 4.434, 16.442], [-2.928, 6.34, 16.406], [5.125, 1.276, 16.464], [3.296, 3.173, 16.391], [1.466, 5.07, 16.39], [-0.366, 6.974, 16.405], [7.689, 1.901, 16.567], [5.86, 3.809, 16.458], [4.024, 5.706, 16.395], [2.191, 7.608, 16.456], [-0.366, 1.479, 14.061], [2.196, 2.113, 14.061], [0.366, 4.015, 14.061], [-1.464, 5.917, 14.061], [-3.294, 7.819, 14.061], [4.758, 2.747, 14.061], [2.928, 4.649, 14.061], [1.098, 6.551, 14.061], [4.026, 0.211, 14.061], [7.321, 3.381, 14.061], [5.49, 5.283, 14.061], [3.66, 7.185, 14.061], [6.589, 0.845, 14.061], [0.0, 0.0, 11.792], [2.562, 0.634, 11.792], [0.732, 2.536, 11.792], [-1.098, 4.438, 11.792], [-2.928, 6.34, 11.792], [5.124, 1.268, 11.792], [3.294, 3.17, 11.792], [1.464, 5.072, 11.792], [-0.366, 6.974, 11.792], [7.687, 1.902, 11.792], [5.856, 3.804, 11.792], [4.026, 5.706, 11.792], [2.196, 7.608, 11.792], [-0.366, 1.479, 9.534], [2.196, 2.113, 9.534], [0.366, 4.015, 9.534], [-1.464, 5.917, 9.534], [-3.294, 7.819, 9.534], [4.758, 2.747, 9.534], [2.928, 4.649, 9.534], [1.098, 6.551, 9.534], [4.026, 0.211, 9.534], [7.321, 3.381, 9.534], [5.49, 5.283, 9.534], [3.66, 7.185, 9.534], [6.589, 0.845, 9.534], [0.0, 0.0, 7.192], [2.562, 0.634, 7.192], [0.732, 2.536, 7.192], [-1.098, 4.438, 7.192], [-2.928, 6.34, 7.192], [5.124, 1.268, 7.192], [3.294, 3.17, 7.192], [1.464, 5.072, 7.192], [-0.366, 6.974, 7.192], [7.687, 1.902, 7.192], [5.856, 3.804, 7.192], [4.026, 5.706, 7.192], [2.196, 7.608, 7.192]]}}], "run_times": ["starting structure from the learned potential PET-MAD, 2 runs (79 to 92 atoms): 37 to 39 s each on 16 vCPUs (Intel Xeon).", "r²SCAN+rVV10 relaxation in our DFT code, 2 runs (79 to 92 atoms): 413 to 929 s each on 16 vCPUs (AMD EPYC, Intel Xeon).", "r²SCAN+rVV10 single point in our DFT code, 2 runs (79 to 92 atoms): 184 to 307 s each on 60 vCPUs (AMD EPYC).", "r²SCAN+rVV10 single points on the whole and its two parts in our DFT code, 2 runs (79 to 92 atoms): 144 to 204 s each on 16 vCPUs (AMD EPYC)."]}